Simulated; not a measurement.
{"formula": "KAl3(SO4)2(OH)6", "space_group": "R-3m", "property": "refractive index and optical absorption", "method": {"name": "r²SCAN by independent particles, moved to HSE06's gap, without excitons, local fields, phonons or spin–orbit coupling", "program": "dft", "known_error": "In our tests on 54 crystals with direct gaps over 1.2 eV, it missed the refractive index measured below the gap by 3% on average, while Abbe numbers were about a quarter too high, and absorption near the edge was often only half the measured."}, "notes": ["The onsets share the error of HSE06's gap. In our tests on 19 crystals other than halides to which it gave over 6 eV, HSE06 missed the measured gap, mostly an edge of absorption, by 0.65 eV on average, and was usually too narrow.", "The remaining notes are on the crystal's structure and ground state.", "The gap in r²SCAN is typically 20 to 30% too narrow, by our tests."], "structure": {"cell": {"a": 6.993, "c": 17.244}, "sites": [["K", "3a", 0, 0, 0], ["Al", "9d", 0.5, 0, 0.5], ["H", "18h", 0.1372, 0.8628, 0.5537], ["S", "6c", 0, 0, 0.3035], ["O", "6c", 0, 0, 0.388], ["O", "18h", 0.1153, 0.8847, 0.726], ["O", "18h", 0.1261, 0.8739, 0.1403]], "relaxed_in": "r²SCAN", "starting_structure": "a measured one from the Crystallography Open Database"}, "values": {"refractive_index_at_long_wavelengths": 1.58, "electronic_permittivity": 2.51, "refractive_index_at_589_nm": 1.59, "refractive_index_at_589_nm_by_polarisation": {"across c": 1.59, "along c": 1.6}, "birefringence_at_long_wavelengths": 0.009, "birefringence_at_589_nm": 0.009, "abbe_number": 95, "onset_of_direct_absorption_at_1_per_μm_eV": 8.4, "onset_above_band_gap_eV": 0.63, "onset_of_direct_absorption_at_10_per_μm_eV": 9.68, "direct_absorption_at_589_nm_per_μm": 0, "efficiency_of_an_ideal_solar_cell_0.5_μm_thick_by_direct_absorption_percent": 0.0}, "measured": ["Measured: size of the birefringence 0.02 (alunite, at 589 nm, uniaxial positive).", "Measured: size of the birefringence 0.02 (alunite, single crystal, at 589 nm)."], "ground_state": {"method": "r²SCAN", "program": "dft", "energy_above_hull_meV_per_atom": 0, "magnetic_order": "none"}, "notes_on_the_results": {"notes": ["Every transition is moved up by 1.23 eV, which makes the least direct gap 8.26 eV, as in HSE06. The band gap in HSE06 is 7.77 eV, and without phonons nothing is absorbed between the two.", "The transition across r²SCAN's least direct gap, at Γ, is forbidden or nearly so: its Kane energy 2|p|²/m is under 0.01 eV. The first transition at that point whose mean Kane energy is 1 eV or more lies 0.08 eV higher.", "Some polarisation reaches 1 per μm at 8.35 eV, and at 8.46 eV all of them do, a spread of 0.11 eV. By axis, it is first reached at 8.35 eV across c and 8.46 eV along c.", "Up to 15 eV, the mean ε₂, smoothed, has peaks of 3.5 at 11.7 eV and 2.8 at 13.7 eV."]}, "run_times": {"this_property": ["HSE06 single point with band energies (26 atoms, 3×3×3 k-mesh, bands at 3 k-points): 20 s on 16 vCPUs (AMD EPYC).", "r²SCAN single point with independent-particle optics, 2 runs (26 atoms, 4×4×4 k-mesh): 12 s (1 k-point for the optics, 48 empty bands) and 5.0 min (69 empty bands) on 4 vCPUs (AMD EPYC).", "Together these used 26 vCPU-minutes."]}}